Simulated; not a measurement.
{"formula": "Sr2IrZn2", "space_group": "C2/m", "property": "Bader charges", "method": {"name": "r²SCAN, with Bader's analysis of the density", "program": "our DFT code", "known_error": "In our tests on over 100 crystals, our DFT code's and VASP's mean charges of an element differed by 0.01 e in the median, and by about 0.3 e at most, in perchlorates, where our DFT code's match a calculation with all the electrons."}, "notes": ["Sites are numbered by element in the order of the structure's list, and are given only where an element's atoms differ by 0.05 e or more.", "A Bader charge is not an oxidation state: in a salt it's usually smaller, and in an alloy it also counts how the atoms share the space.", "Our own script averages the atoms' charges, and gives any maximum of the density on a bond between two like atoms of a non-metal or metalloid to those atoms.", "Electrons between the atoms, as in an electride, count as an atom's unless the density has a maximum there.", "The values leave out spin–orbit coupling."], "values": {"mean_charges_e": {"Sr": 1.32, "Ir": -1.66, "Zn": -0.49}, "charges_of_unlike_sites_e": {"Sr1": 1.27, "Sr2": 1.36, "Zn1": -0.23, "Zn2": -0.75}, "mean_basin_volumes_Å3": {"Sr": 21.3, "Ir": 33.8, "Zn": 27.2}}, "structure": {"cell": {"a": 11.619, "b": 4.227, "c": 11.732, "beta": 114.59}, "sites": [["Sr", "4i", 0.0934, 0, 0.3822], ["Sr", "4i", 0.2969, 0, 0.8705], ["Ir", "4i", 0.4301, 0, 0.1884], ["Zn", "4i", 0.0349, 0, 0.9081], ["Zn", "4i", 0.3806, 0, 0.3718]], "relaxed_in": "r²SCAN", "starting_structure": "a calculated one from the Alexandria database"}, "ground_state": {"method": "r²SCAN", "program": "our DFT code", "energy_above_hull_meV_per_atom": 33, "magnetic_order": "none"}, "notes_on_the_results": {"notes": ["The remaining notes are on the crystal's structure and ground state.", "Another structure of this formula, one from Alexandria in space group C2/m too but with its atoms arranged differently, lies 27 meV per atom below the crystal."]}, "run_times": {"this_property": ["Our DFT code, r²SCAN single point with Bader charges (10 atoms, 400 k-points): 32 s on 16 vCPUs (Intel Xeon)."]}}